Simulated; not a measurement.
{"material": "amorphous SiO₂/largely crystalline HfO₂ with an oxide layer of 75% Ta and 25% Dy", "family": "dipole layers between amorphous silica and largely crystalline hafnia", "design": {"dopant": "Dy", "codopant": "Ta", "share": 75}, "added_cations_1e14_per_cm2": {"Dy": 1.81, "Ta": 5.44}, "method": "Learned potentials made this structure. NEP89 quenched the two films, and PET-MAD relaxed them, and then, with every mass set to 25 u, melted the middle of the stack at 5000 K, held it at 3200 K for 4.5 ps, cooled it to 1400 K in 9 ps and then to 100 K, and relaxed it. r²SCAN in our DFT code at 500 eV (PAW, Γ point, dipole correction) then relaxed it for up to 12 steps, towards 0.12 eV/Å. Atoms tagged 0 stayed where the potentials put them, and those tagged 2 moved as one body. The undoped stacks' and crystalline oxides' values were calculated beforehand in our DFT code, with the same PAW files. A threshold shift is the vacuum step of a blank, which is the same stack with a layer of HfO₂, less this stack's. The learned potential is poor for open 4f shells, so it melted Y in place of Dy, and only the DFT relaxation tells the two apart. There Dy is trivalent, with its 4f electrons held in the core, so their levels are left out of the gap.", "check_against_measurements": "This method missed its check: for six elements, differences between mean shifts were 0.32 V off, where 0.25 was allowed and predicting no change gives 0.44. That supports a large change's direction, and not its size. The other quantities are unchecked. Measured with Dy alone, in other stacks: about −0.25 V from a 1 nm cap, of which an unknown share reached the interface (Van Elshocht et al., Journal of Vacuum Science and Technology B 27, 209, 2009).", "limits": "There is no silicon channel, gate metal or fixed charge, and the layer was put at the interface by hand. The potentials have no explicit long-range electrostatics. PET-MAD's energies favour large dipoles more than r²SCAN's do, so it probably exaggerates differences between layers. The slab's free faces can set its gap. The melt's height is fixed by an assumed volume for each oxide, which the added thickness mostly repeats.", "note": "This is one small glass. Its step scatters from glass to glass by 0.6 to 1.2 V, depending on the layer, so only the mean of many is a prediction. A state's shares are as our DFT code divides it among the atoms, and another division would give other shares.", "caution": "Some of these results are doubtful; see the notes after them.", "zero_of_the_shifts": "The blank only adds HfO₂ to HfO₂, which should shift nothing, yet its vacuum step lies 0.26 ± 0.05 V from that of the stack with no layer, for an unknown cause. So the zero of these shifts is unsure by about that much, and those from the blank were mostly more negative than the measured ones. This layer's mean shift is negative from the blank and positive from the stack with no layer, so the calculation doesn't show which way it moves a threshold.", "threshold_shift_of_all_cells_V": {"mean": -0.129, "standard_error": 0.079, "cells": 127, "mean_from_the_stack_with_no_layer": 0.136}, "r2SCAN": {"vacuum_step_hafnia_less_silica_eV": -0.901, "slab_gap_eV": 3.816, "highest_filled_state_shares": {"Si": 0.0, "O": 0.95, "Hf": 0.03, "Ta": 0.01, "Dy": 0.01}, "lowest_empty_state_shares": {"Si": 0.0, "O": 0.35, "Hf": 0.16, "Ta": 0.49, "Dy": 0.0}, "threshold_shift_V": -0.572, "largest_force_left_eV_per_angstrom": 0.11, "dopants": {"Dy": {"effective_coordination_number": 4.98, "oxygen_bond_angstrom": 2.261, "share_of_its_oxygens_on_Si": 0.0, "share_of_its_oxygens_on_Hf": 0.64}, "Ta": {"effective_coordination_number": 4.6, "oxygen_bond_angstrom": 1.912, "share_of_its_oxygens_on_Si": 0.19, "share_of_its_oxygens_on_Hf": 0.54}}, "Si_O_Si_bridges": 45, "oxygens_on_one_Si": 6, "O_O_bonds": 0}, "structure_from_the_learned_potentials": {"cell_angstrom": [10.5, 10.5, 30.0], "elements": "Si Si O O O O O Si O O Si O O O Si O O O Si O O Si Si O O O O Si O O O O Si O Si O Si O Si O O O O O Si O Si Si Si O O Si Si O O O O O O Si O O O O O Si O Si Si O Si O O O O Hf O Hf Hf Hf O O O O O O Hf Hf Hf O O O Hf Hf Hf O O O O O Hf O O O O Hf Hf O O Hf O Hf O O O Hf Hf O O O Hf Hf O O Hf O Hf Hf O Hf O Hf O O O O O O O O O O O O Ta O Ta O Ta O O O O O O Dy Dy O O Ta Ta O O O O O Ta O O O", "tags": "00011101010000001100100100011011000111101101111110000000010110110001011022212212211211211212211211212222111122221212121212111122212211111111222211111111111111111111111111", "positions_angstrom": [[7.484, 8.54, 6.395], [7.099, 0.85, 6.384], [1.597, 6.34, 6.053], [5.878, 9.828, 12.202], [5.115, 3.833, 12.093], [8.435, 10.261, 12.028], [4.735, 9.194, 9.062], [1.508, 8.553, 11.548], [6.748, 2.186, 5.518], [1.92, 1.373, 10.19], [2.865, 2.581, 6.52], [6.34, 3.605, 7.628], [8.898, 7.745, 6.442], [1.711, 3.65, 6.084], [1.023, 4.974, 6.695], [5.766, 0.5, 7.284], [4.537, 6.341, 11.931], [7.084, 5.602, 12.204], [5.43, 6.338, 6.159], [4.28, 2.982, 5.88], [6.72, 1.742, 11.724], [6.027, 9.98, 8.534], [9.657, 0.68, 8.214], [8.534, 3.603, 11.06], [5.428, 6.012, 7.774], [2.886, 7.628, 8.01], [1.308, 4.886, 8.297], [3.677, 7.063, 13.119], [1.433, 6.192, 10.41], [9.919, 5.189, 6.503], [6.865, 0.055, 9.795], [9.24, 4.88, 13.422], [6.574, 5.019, 8.411], [10.076, 2.051, 9.008], [5.82, 3.424, 6.087], [0.498, 3.864, 10.566], [7.009, 0.169, 11.414], [0.815, 1.092, 14.142], [9.81, 2.826, 10.471], [6.456, 7.503, 5.729], [4.475, 1.856, 10.403], [9.244, 5.996, 10.815], [7.07, 8.876, 7.943], [2.214, 7.663, 12.664], [5.678, 5.229, 11.52], [6.106, 4.99, 9.952], [8.58, 5.024, 11.958], [5.195, 2.26, 11.831], [0.616, 0.536, 10.662], [3.097, 2.569, 8.12], [2.08, 8.963, 5.924], [1.762, 10.338, 6.754], [2.645, 7.499, 6.405], [8.332, 1.097, 7.404], [2.472, 10.2, 8.198], [7.482, 9.965, 5.584], [10.321, 6.966, 8.454], [2.61, 8.784, 10.404], [4.007, 6.961, 5.716], [10.431, 6.797, 10.101], [1.058, 10.094, 11.933], [2.395, 1.121, 6.0], [10.177, 10.263, 9.526], [2.985, 3.928, 10.211], [0.201, 0.15, 7.084], [9.241, 6.435, 7.332], [7.943, 5.784, 8.024], [3.115, 2.369, 9.718], [3.154, 8.936, 8.932], [0.067, 8.12, 10.984], [1.643, 4.715, 9.844], [5.884, 4.93, 5.431], [5.65, 4.18, 22.552], [5.652, 7.68, 22.546], [8.177, 0.686, 22.746], [0.275, 7.696, 20.221], [8.174, 7.685, 22.743], [4.393, 0.68, 24.13], [5.748, 0.628, 20.281], [9.643, 4.182, 24.142], [2.923, 7.677, 22.737], [9.912, 6.645, 15.638], [1.634, 5.877, 20.919], [0.403, 0.693, 22.548], [10.48, 0.202, 16.536], [8.051, 5.863, 17.161], [4.395, 4.178, 24.135], [5.85, 7.68, 20.449], [3.428, 7.657, 15.986], [5.683, 2.432, 24.509], [6.88, 5.893, 20.914], [0.399, 4.18, 22.558], [9.643, 7.683, 24.13], [5.629, 4.272, 20.409], [8.399, 5.607, 19.097], [3.244, 2.426, 24.564], [1.721, 9.458, 20.862], [9.716, 9.456, 20.772], [0.435, 9.435, 24.492], [6.965, 9.505, 20.882], [1.812, 9.431, 23.025], [0.401, 7.679, 22.548], [2.927, 0.683, 22.739], [3.244, 9.428, 24.55], [6.616, 8.024, 18.658], [0.363, 0.563, 20.335], [2.785, 5.74, 19.118], [1.714, 3.918, 18.623], [8.494, 5.938, 24.563], [9.647, 0.684, 24.133], [5.654, 0.69, 22.55], [1.807, 2.43, 23.038], [6.558, 4.541, 18.717], [5.683, 9.431, 24.497], [6.454, 2.432, 20.821], [7.059, 5.933, 23.035], [8.412, 9.344, 19.178], [8.175, 4.183, 22.755], [2.34, 1.81, 16.672], [3.245, 5.933, 24.561], [10.068, 8.486, 16.319], [7.062, 9.435, 23.034], [1.246, 2.363, 20.864], [4.002, 9.27, 17.547], [6.148, 9.223, 17.029], [6.67, 0.221, 18.524], [4.392, 7.678, 24.125], [1.807, 5.927, 23.037], [8.496, 9.434, 24.561], [0.446, 4.164, 20.35], [0.434, 5.935, 24.509], [7.059, 2.434, 23.04], [4.468, 9.335, 20.353], [10.223, 8.559, 18.373], [4.086, 1.186, 19.236], [3.434, 6.171, 17.271], [8.707, 7.383, 20.026], [4.406, 3.444, 17.241], [8.201, 9.358, 16.937], [2.192, 7.78, 19.063], [8.495, 2.433, 24.569], [5.683, 5.932, 24.502], [0.435, 2.43, 24.512], [2.924, 4.179, 22.752], [2.964, 9.534, 19.173], [9.772, 9.207, 14.358], [9.586, 0.295, 13.505], [3.385, 6.276, 14.498], [8.796, 5.047, 15.414], [1.649, 8.819, 16.031], [10.161, 1.594, 11.506], [8.512, 1.168, 14.638], [9.084, 3.913, 19.96], [6.016, 10.357, 15.298], [1.718, 0.398, 18.799], [8.772, 1.42, 16.887], [5.801, 5.335, 16.778], [6.981, 4.823, 15.094], [5.462, 7.553, 16.171], [3.178, 2.622, 18.24], [1.649, 0.412, 15.652], [4.506, 1.474, 13.069], [9.315, 0.792, 19.038], [9.294, 3.476, 16.27], [3.284, 10.358, 14.804], [4.432, 8.369, 13.752], [4.906, 10.251, 13.838], [3.798, 3.89, 19.791], [0.011, 5.886, 19.133], [4.475, 6.301, 20.033]]}, "structure_after_r2SCAN": {"cell_angstrom": [10.5, 10.5, 30.0], "elements": "Si Si O O O O O Si O O Si O O O Si O O O Si O O Si Si O O O O Si O O O O Si O Si O Si O Si O O O O O Si O Si Si Si O O Si Si O O O O O O Si O O O O O Si O Si Si O Si O O O O Hf O Hf Hf Hf O O O O O O Hf Hf Hf O O O Hf Hf Hf O O O O O Hf O O O O Hf Hf O O Hf O Hf O O O Hf Hf O O O Hf Hf O O Hf O Hf Hf O Hf O Hf O O O O O O O O O O O O Ta O Ta O Ta O O O O O O Dy Dy O O Ta Ta O O O O O Ta O O O", "tags": "00011101010000001100100100011011000111101101111110000000010110110001011022212212211211211212211211212222111122221212121212111122212211111111222211111111111111111111111111", "positions_angstrom": [[7.484, 8.54, 6.395], [7.099, 0.85, 6.384], [1.597, 6.34, 6.053], [5.831, 9.757, 12.061], [5.122, 3.78, 12.104], [8.425, 10.178, 11.898], [4.735, 9.194, 9.062], [1.472, 8.543, 11.52], [6.748, 2.186, 5.518], [1.918, 1.377, 10.188], [2.865, 2.581, 6.52], [6.34, 3.605, 7.628], [8.898, 7.745, 6.442], [1.711, 3.65, 6.084], [1.023, 4.974, 6.695], [5.766, 0.5, 7.284], [4.455, 6.252, 11.757], [7.043, 5.589, 12.147], [5.43, 6.338, 6.159], [4.28, 2.982, 5.88], [6.713, 1.688, 11.748], [6.027, 9.98, 8.534], [9.657, 0.68, 8.214], [8.461, 3.582, 10.93], [5.428, 6.012, 7.774], [2.886, 7.628, 8.01], [1.308, 4.886, 8.297], [3.633, 6.958, 12.975], [1.401, 6.176, 10.418], [9.919, 5.189, 6.503], [6.874, 0.104, 9.746], [9.228, 4.738, 13.278], [6.574, 5.019, 8.411], [10.076, 2.051, 9.008], [5.82, 3.424, 6.087], [0.464, 3.859, 10.569], [6.989, 0.13, 11.365], [0.738, 1.031, 14.043], [9.782, 2.816, 10.452], [6.456, 7.503, 5.729], [4.483, 1.85, 10.379], [9.192, 5.978, 10.75], [7.07, 8.876, 7.943], [2.176, 7.632, 12.613], [5.643, 5.166, 11.475], [6.084, 4.911, 9.926], [8.521, 4.978, 11.862], [5.185, 2.207, 11.829], [0.606, 0.547, 10.635], [3.097, 2.569, 8.12], [2.08, 8.963, 5.924], [1.762, 10.338, 6.754], [2.645, 7.499, 6.405], [8.332, 1.097, 7.404], [2.472, 10.2, 8.198], [7.482, 9.965, 5.584], [10.321, 6.966, 8.454], [2.592, 8.772, 10.393], [4.007, 6.961, 5.716], [10.403, 6.783, 10.093], [1.036, 10.084, 11.888], [2.395, 1.121, 6.0], [10.17, 10.259, 9.511], [2.962, 3.919, 10.221], [0.201, 0.15, 7.084], [9.241, 6.435, 7.332], [7.943, 5.784, 8.024], [3.116, 2.368, 9.717], [3.154, 8.936, 8.932], [0.029, 8.109, 10.966], [1.616, 4.701, 9.849], [5.884, 4.93, 5.431], [5.628, 3.921, 22.279], [5.631, 7.422, 22.272], [8.156, 0.428, 22.473], [0.261, 7.428, 19.964], [8.153, 7.426, 22.47], [4.372, 0.421, 23.856], [5.728, 0.365, 20.02], [9.622, 3.924, 23.868], [2.902, 7.418, 22.463], [9.91, 6.41, 15.448], [1.608, 5.622, 20.645], [0.381, 0.434, 22.275], [10.399, 0.004, 16.354], [8.001, 5.668, 16.929], [4.373, 3.919, 23.862], [5.809, 7.418, 20.193], [3.389, 7.429, 15.822], [5.662, 2.173, 24.236], [6.872, 5.636, 20.637], [0.378, 3.922, 22.285], [9.622, 7.425, 23.857], [5.622, 4.008, 20.142], [8.364, 5.359, 18.869], [3.222, 2.167, 24.291], [1.718, 9.209, 20.597], [9.715, 9.188, 20.529], [0.414, 9.176, 24.219], [6.943, 9.243, 20.618], [1.79, 9.172, 22.752], [0.38, 7.42, 22.275], [2.906, 0.425, 22.466], [3.223, 9.169, 24.277], [6.61, 7.753, 18.424], [0.341, 0.301, 20.074], [2.768, 5.476, 18.864], [1.707, 3.68, 18.361], [8.472, 5.68, 24.29], [9.625, 0.426, 23.86], [5.633, 0.432, 22.277], [1.786, 2.172, 22.765], [6.547, 4.268, 18.451], [5.662, 9.173, 24.224], [6.428, 2.168, 20.542], [7.038, 5.674, 22.762], [8.401, 9.071, 18.947], [8.153, 3.925, 22.482], [2.348, 1.583, 16.455], [3.224, 5.674, 24.288], [10.047, 8.259, 16.09], [7.041, 9.176, 22.76], [1.235, 2.105, 20.579], [3.993, 9.021, 17.299], [6.134, 8.95, 16.798], [6.659, -0.033, 18.271], [4.371, 7.419, 23.852], [1.786, 5.669, 22.764], [8.475, 9.175, 24.288], [0.415, 3.903, 20.083], [0.412, 5.676, 24.236], [7.038, 2.176, 22.767], [4.446, 9.07, 20.094], [10.2, 8.3, 18.13], [4.048, 0.9, 18.996], [3.431, 5.891, 17.031], [8.701, 7.12, 19.794], [4.437, 3.155, 17.022], [8.174, 9.096, 16.683], [2.179, 7.518, 18.791], [8.474, 2.174, 24.296], [5.662, 5.673, 24.228], [0.414, 2.171, 24.239], [2.902, 3.921, 22.479], [2.937, 9.278, 18.92], [9.843, 9.044, 14.135], [9.561, 0.182, 13.388], [3.335, 6.1, 14.301], [8.777, 4.807, 15.266], [1.613, 8.605, 15.89], [10.128, 1.583, 11.486], [8.409, 0.952, 14.516], [9.045, 3.664, 19.737], [5.901, 10.184, 15.174], [1.675, 0.122, 18.517], [8.647, 1.18, 16.748], [5.757, 5.079, 16.532], [6.977, 4.537, 14.888], [5.437, 7.283, 15.956], [3.18, 2.379, 18.022], [1.567, 0.209, 15.49], [4.463, 1.399, 13.021], [9.272, 0.527, 18.824], [9.254, 3.237, 16.123], [3.121, 10.123, 14.495], [4.478, 8.195, 13.599], [4.821, 10.116, 13.694], [3.779, 3.627, 19.558], [-0.03, 5.618, 18.874], [4.464, 6.028, 19.769]]}, "notes_on_the_results": {"known_limit": "Where our DFT code holds a lanthanide's 4f shell in the core, it uses pslibrary's PAW files with an added f projector. That projector was set by agreement with VASP, so a repeat in VASP isn't wholly independent. "}, "run_times": ["melt and quench of 2 cells with the learned potential PET-MAD, 64 runs (170 atoms): 2,599 to 6,915 s each on 4 vCPUs (AMD EPYC, Intel Xeon).", "r²SCAN relaxation in our DFT code, 128 runs (170 atoms): 125 to 1,267 s each on 16 vCPUs (AMD EPYC, Intel Xeon).", "HSE06 single point in our DFT code, 4 runs (170 atoms): 543 to 1,200 s each on 16 vCPUs (AMD EPYC, Intel Xeon)."]}